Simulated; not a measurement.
{"what": "The least recoil energy that knocks F off a surface, as in sputtering and in the ion step of plasma atomic layer etching", "surface": "bare W(110), then modified (added F: 6 in the cell, or 7.1 per nm²)", "kick": "It's given to the F atom, along the outward normal.", "series": "Other records change the material, its ending, the modifier, its coverage, the kicked atoms or the angle.", "method": "Born–Oppenheimer molecular dynamics in plane-wave PAW DFT, with r²SCAN in VASP, a cutoff of 400 eV and no dipole correction. It has a shifted 2×2 mesh, Gaussian smearing of 0.2 eV, whose free energy it follows, and the PAW files F and W.", "search": "The kicked atoms are given one common velocity, and the rest start still, at 0 K. Velocity Verlet moves them on VASP's forces, with no thermostat and a time step that keeps each move under about 0.1 Å. As bonds stretch, the electrons are solved again from spin-polarised starts, and a lower state is taken. A trial near the threshold then goes back to about where that state became the lower. The energy that it still gains is added to the outward motion of the kicked atoms and their ligands. A trial ends once the leading atom has turned back, or has come clear, with whatever it carries, by 2.5 Å more than the covalent radii's sum and at least 4 Å, or by 0.8 Å less once it's over the whole slab and pulled by under 0.2 eV/Å. One that does neither in 1.6 ps or 700 steps, or that nears the slab's next image, counts as not leaving. One that is clear counts as leaving if it has energy to spare. That is its kinetic energy along the normal, less the binding that remains and the numerical drift of the total energy, of which a hot molecule, or one with atoms that weren't kicked, is charged only its rise's share. The binding comes from the slab and the fragment calculated apart, each neutral and as it stands. Kicks are tried until one that takes it off and one that doesn't lie within 6%. That assumes that a stronger kick never does less, which can fail where the atom runs into others or can take them with it. Where that seemed likely, a weaker kick was tried too.", "limits": "This is one site and one direction, and counts only the first flight. What leaves is taken to be neutral, and the electrons stay in their lowest state that was found. Their total spin is free to change, which a real flight may be too quick for, and would then cost more. There are no vibrations, which would spread the threshold, and no spin–orbit coupling, which would lower it for a heavy open-shell atom. It isn't the ion energy at which sputtering begins, since an ion passes on only part of its energy, and that has to be turned outwards.", "check_against_measurements": "Three thresholds in r²SCAN were checked against electron-beam damage. A threshold's largest part is the energy to free an atom, which was checked by 24 elements' cohesive energies, without zero-point or spin–orbit terms. In r²SCAN those are a mean of 0.36 eV (6%) off, and the differences between elements 0.51 eV (25%), of which 94% have the right sign. The three thresholds meet the marks that were set beforehand, but those differences miss theirs, of 20%, so a comparison between elemental solids is rough. Its bonds to other elements weren't checked.", "slab": "W₆₀F₆, over 85 Å². The slab was cut from the bulk crystal, with 5 atomic layers. The lowest 2 are held at the bulk's places. The modified layer is the lowest, in r²SCAN+rVV10 in our DFT code, of those that learned potentials proposed after 11,162 trial structures. A plasma leaves a layer that is less ordered, and often thicker. Its lattice is r²SCAN+rVV10's, from our DFT code. Its free atoms were relaxed in r²SCAN in VASP, to a largest force of 0.03 eV/Å.", "threshold_in_r²SCAN": {"eV": 5.34, "between_eV": [5.237, 5.525], "found": "where the spare energy vanishes, by interpolation", "the_F_leaves_just_above_it_as": "F", "ratio_to_the_frozen_removal_energy": 1.01}, "the_kicked_atoms": {"about": "In r²SCAN, before the kick. Bonds are judged by distance, up to 1.25 times the covalent radii's sum, but none is counted between a compound's cations, and only one for an H on a non-metal. Bader's charges scatter by about 0.1 e between like atoms.", "kicked_mass_Da": 19.0, "depth_of_the_F_under_the_highest_atom_Å": 0.0, "bonds_to_the_rest_Å": {"F–W": [2.09, 2.16]}, "Bader_charges_e": {"the_kicked_F": -0.69, "mean_of_the_atoms_that_hold_it": {"W": 0.26}}}, "frozen_removal_energy": {"about": "The energy to take the kicked atoms far away with every atom frozen, theirs and the slab's, as single points on the r²SCAN structure. The slab and the free atoms are each neutral, and each the lowest that a few starting spins led to. The other methods start from r²SCAN's electronic states, and only rVV10 has long-range dispersion. Nothing relaxes, so it's more than a desorption energy.", "eV": {"r²SCAN": 5.27, "r²SCAN+rVV10": 5.36, "PBEsol": 5.63, "RPBE": 4.88}, "the_methods": "agree that it costs energy", "spread_eV": 0.76, "spread_%_of_r²SCAN's": 14.3, "moments_in_r²SCAN_μB": {"free F": 1, "the slab that is left": 0.0}}, "trials_in_r²SCAN": [{"kick_eV": 5.237, "outcome": "F comes clear, but would fall back", "after_fs": 75, "steps_calculated": 34, "highest_rise_Å": 2.99, "kinetic_energy_along_the_normal_eV": 0.61, "binding_that_remains_eV": 0.71, "spare_eV": -0.11, "gained_by_changes_of_spin_state_eV": 0.01, "drift_of_the_total_energy_%_of_the_kick": 0.0}, {"kick_eV": 5.525, "outcome": "F leaves", "after_fs": 68, "steps_calculated": 34, "highest_rise_Å": 3.02, "kinetic_energy_along_the_normal_eV": 0.9, "binding_that_remains_eV": 0.72, "spare_eV": 0.18, "gained_by_changes_of_spin_state_eV": 0.01, "drift_of_the_total_energy_%_of_the_kick": 0.0}, {"kick_eV": 7.684, "outcome": "F leaves", "after_fs": 36, "steps_calculated": 28, "highest_rise_Å": 2.5, "kinetic_energy_along_the_normal_eV": 3.26, "binding_that_remains_eV": 0.86, "spare_eV": 2.35, "gained_by_changes_of_spin_state_eV": 0.01, "drift_of_the_total_energy_%_of_the_kick": 0.7}], "the_slowest_flight_that_left": {"about": "In r²SCAN, after the kick of 5.525 eV. The rise, the kinetic energy and the pull are along the normal, for the centre of mass of the kicked atoms with any ligands that hung on them, less any that have broken away. Their moment is that within the PAW spheres, which hold only part of it.", "columns": ["fs", "rise_Å", "kinetic_energy_eV", "the_cell's_potential_energy_eV", "pull_back_eV_per_Å", "moment_μB"], "rows": [[7.43, 0.54, 4.48, 1.05, 2.86, 0.0], [16.1, 1.07, 3.01, 2.51, 2.54, 0.0], [24.9, 1.51, 2.05, 3.45, 1.81, 0.0], [37.89, 2.04, 1.34, 4.13, 0.9, 0.37], [53.38, 2.57, 1.04, 4.42, 0.3, 0.45], [67.61, 3.02, 0.9, 4.5, 0.17, 0.51]], "hardest_pull_eV_per_Å": 2.94, "at_a_rise_of_Å": 0.62, "as_F_comes_clear": {"angle_from_the_normal_deg": 4, "kinetic_energy_of_its_sideways_motion_eV": 0.01, "kinetic_energy_of_the_slab_eV": 0.13, "largest_move_of_an_atom_of_the_slab_Å": 0.09}}, "least_energy_of_a_particle_that_could_give_the_kick": {"about": "By the kinematics of one elastic head-on collision, from the r²SCAN threshold. They hold only for one direct hit from behind the atom, as by an electron that has crossed a thin foil, and aren't thresholds for a plasma's ions.", "an_ion_eV": {"He": 9.29, "Ne": 5.35, "Ar": 6.12, "Kr": 8.87, "Xe": 12.1}, "an_electron_keV": 44.3}, "tests_of_the_method": {"The frozen removal energy in r²SCAN on a shifted 4×4 mesh": {"eV": 5.26, "difference_eV": -0.02, "difference_%": -0.3}}, "structure": {"about": "In Å, with atoms counted from 0.", "cell": [[10.485, 0.0, 0.0], [-3.813, 8.088, 0.0], [0.0, 0.0, 24.5]], "symbols": ["W", "W", "W", "W", "W", "W", "W", "W", "W", "W", "W", "W", "W", "W", "W", "W", "W", "W", "W", "W", "W", "W", "W", "W", "W", "W", "W", "W", "W", "W", "W", "W", "W", "W", "W", "W", "W", "W", "W", "W", "W", "W", "W", "W", "W", "W", "W", "W", "W", "W", "W", "W", "W", "W", "W", "W", "W", "W", "W", "W", "F", "F", "F", "F", "F", "F"], "positions": [[-0.477, 4.718, 2.0], [0.0, 7.414, 2.0], [1.43, 0.674, 2.0], [1.906, 3.37, 2.0], [2.383, 6.066, 2.0], [4.289, 2.022, 2.0], [4.766, 4.718, 2.0], [5.242, 7.414, 2.0], [6.672, 0.674, 2.0], [7.149, 3.37, 2.0], [-2.86, 6.066, 2.0], [-0.953, 2.022, 2.0], [0.953, 5.392, 4.235], [5.242, 0.0, 4.235], [2.86, 1.348, 4.235], [3.336, 4.044, 4.235], [3.813, 6.74, 4.235], [5.719, 2.696, 4.235], [6.196, 5.392, 4.235], [0.0, 0.0, 4.235], [8.102, 1.348, 4.235], [-1.906, 4.044, 4.235], [-1.43, 6.74, 4.235], [0.477, 2.696, 4.235], [2.383, 6.063, 6.47], [6.671, 0.674, 6.471], [4.297, 2.019, 6.462], [4.764, 4.719, 6.466], [5.24, 7.413, 6.462], [7.151, 3.369, 6.478], [-2.861, 6.06, 6.465], [1.434, 0.674, 6.454], [-0.959, 2.026, 6.467], [-0.471, 4.714, 6.468], [0.003, 7.411, 6.466], [1.907, 3.369, 6.467], [3.808, 6.744, 8.71], [8.099, 1.348, 8.719], [5.725, 2.696, 8.717], [6.201, 5.383, 8.702], [-0.016, 0.027, 8.673], [-1.891, 4.02, 8.733], [-1.415, 6.712, 8.699], [2.865, 1.359, 8.68], [0.47, 2.714, 8.698], [0.964, 5.373, 8.726], [5.248, -0.014, 8.712], [3.344, 4.032, 8.699], [5.373, 7.348, 10.881], [-0.996, 2.029, 10.891], [7.126, 3.241, 10.927], [-2.897, 6.171, 10.803], [1.451, 0.63, 10.754], [-0.347, 4.612, 10.925], [-0.118, 7.484, 10.855], [4.259, 1.868, 10.883], [1.916, 3.432, 10.886], [2.535, 5.991, 10.892], [6.552, 0.742, 10.867], [4.771, 4.863, 10.864], [2.626, 7.415, 12.442], [3.191, 2.736, 12.469], [10.538, 6.133, 12.42], [5.337, 8.696, 12.479], [5.777, 3.922, 12.437], [-2.244, 4.831, 12.254]], "held_atoms": [0, 1, 2, 3, 4, 5, 6, 7, 8, 9, 10, 11, 12, 13, 14, 15, 16, 17, 18, 19, 20, 21, 22, 23], "kicked_atoms": [63], "direction_of_the_kick": [0, 0, 1], "moves_of_over_0.2_Å_by_the_end_of_the_trial_at_5.525_eV": {"F 63": [0.12, -0.03, 3.02]}}, "run_times": ["r²SCAN relaxation in VASP (66 atoms): 1,157 s on 32 vCPUs (AMD EPYC).", "single point in VASP (r²SCAN), 7 runs (65 to 66 atoms): 245 to 933 s each on 32 vCPUs (AMD EPYC).", "single points of a free atom or molecule in VASP, in several spin states (r²SCAN) (1 atoms): 45 s on 16 vCPUs (AMD EPYC).", "a leg of a r²SCAN trajectory in VASP, 7 runs (66 atoms): 3,471 to 6,868 s each on 32 vCPUs (AMD EPYC, Intel Xeon).", "single points in VASP (r²SCAN, r²SCAN+rVV10, PBEsol, RPBE), 2 runs (65 to 66 atoms): 432 to 521 s each on 32 vCPUs (AMD EPYC).", "single points of a free atom or molecule in VASP, in several spin states (r²SCAN, r²SCAN+rVV10, PBEsol, RPBE) (1 atoms): 59 s on 16 vCPUs (AMD EPYC).", "r²SCAN single point in VASP, with Bader's charges by critic2 (66 atoms): 320 s on 32 vCPUs (AMD EPYC)."]}